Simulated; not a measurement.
{"formula": "C18H30N4S2", "space_group": "P-1", "property": "relaxed structure and formation energy", "method": {"name": "r²SCAN+rVV10", "program": "dft", "known_error": "On molecular and organic crystals with hydrogen in our tests, none with a Hubbard U, it put 14 formation energies 0.1 eV per atom below their measured enthalpies, and made volumes 5% too small, on average. Its competing phases and elements may have used any of our builds. Put on one zero, their energies agreed within 0.13 meV per atom in nine of ten, but about one magnetic run in fifty ended in another state."}, "notes": ["The hull is built from a list of measured and predicted phases of these elements, in the same method. Most of those were relaxed by a learned potential and then loosely by DFT, which in a few left the potential's cell as it was.", "The formation energy leaves out zero-point energy, which matters with so much hydrogen.", "The cohesive energy is relative to free atoms, and not to free molecules.", "An organic compound can lie far above the hull and still keep, since its bonds change only over high barriers.", "The groups are judged by their atoms' distances, and leave out bonds to metals.", "A label such as C1 counts that element's sites, in the structure's order.", "The formation energy is relative to graphite, H₂ molecules, N₂ molecules and orthorhombic S₈.", "Our list of phases has no other structure of this formula, so none was compared.", "In a crystal of molecules, the gap in r²SCAN+rVV10 was typically 35 to 45% narrower than by G₀W₀ in our tests."], "values": {"formation_energy_eV_per_atom": -0.104, "energy_above_hull_meV_per_atom": 133, "cohesive_energy_eV_per_atom": 4.44, "band_gap_eV": 3.92, "gap_is_direct": false, "least_direct_gap_eV": 3.95, "density_g_per_cm3": 1.25, "volume_Å3_per_atom": 8.98, "magnetic_order": "none", "covalent_groups_of_non_metals_per_formula_unit": {"C18H30N4S2": 1}, "dimensions_of_bonding": 0, "is_polar": false, "nearest_neighbours_Å": {"C–H": 1.08, "C–N": 1.32, "C–C": 1.37, "C–S": 1.75}, "neighbours": {"C1, C4 and C6": "3 H at 1.09 Å and 1 C at 1.53 Å", "C2": "2 H at 1.09 Å (109° apart), 1 C at 1.51 Å and 1 S at 1.81 Å (C–C–S 112°)", "C3": "4 C (1 at 1.50 and 3 at 1.53 Å)", "C5": "1 H at 1.08 Å, 1 C at 1.37 Å and 1 N at 1.38 Å (C–C–N 106°)", "C7": "2 C at 1.37 and 1.50 Å and 1 N at 1.38 Å", "C8": "2 N at 1.32 and 1.36 Å (112° apart) and 1 S at 1.75 Å", "C9": "3 H at 1.09 Å and 1 N at 1.45 Å", "H1, H2, H3, H4, H5, H6, H7, H8, H9, H10, H11, H12, H13, H14 and H15": "1 C at 1.08 to 1.09 Å", "N1": "2 C at 1.32 and 1.38 Å (106° apart)", "N2": "3 C (1 at 1.36, 1 at 1.38 and 1 at 1.45 Å)", "S": "2 C at 1.75 and 1.81 Å (99° apart)"}, "lowest_mixture_of_other_formulas": [{"formula": "(NH4)2S", "space_group": "Fm-3m", "share_of_atoms": 0.407, "formation_energy_eV_per_atom": -0.377, "structure_is_from": "OQMD"}, {"formula": "CH4", "space_group": "I-43m", "share_of_atoms": 0.324, "formation_energy_eV_per_atom": -0.258, "structure_is_from": "the Materials Project"}, {"formula": "C", "share_of_atoms": 0.269}], "energy_above_that_mixture_meV_per_atom": 133}, "structure": {"cell": {"a": 6.224, "b": 9.089, "c": 9.155, "alpha": 82.51, "beta": 75.27, "gamma": 76.26}, "sites": [["C", "2i", 0.0197, 0.2044, 0.1052], ["C", "2i", 0.0414, 0.573, 0.4938], ["C", "2i", 0.2343, 0.7247, 0.8666], ["C", "2i", 0.2714, 0.5514, 0.8961], ["C", "2i", 0.2596, 0.8426, 0.5903], ["C", "2i", 0.3389, 0.7871, 0.9738], ["C", "2i", 0.3503, 0.7616, 0.7055], ["C", "2i", 0.374, 0.2436, 0.4918], ["C", "2i", 0.42, 0.9039, 0.313], ["H", "2i", 0.0204, 0.6129, 0.6047], ["H", "2i", 0.0481, 0.0808, 0.1249], ["H", "2i", 0.1023, 0.2468, 0.1783], ["H", "2i", 0.1026, 0.2317, -0.0124], ["H", "2i", 0.0889, 0.8991, 0.5841], ["H", "2i", 0.2197, 0.5579, 0.4334], ["H", "2i", 0.1992, 0.5202, 1.0149], ["H", "2i", 0.1911, 0.5036, 0.8256], ["H", "2i", 0.2593, 0.7567, 0.0913], ["H", "2i", 0.3118, 0.9109, 0.9575], ["H", "2i", 0.2525, 0.9024, 0.2978], ["H", "2i", 0.4528, 0.5004, 0.8701], ["H", "2i", 0.4515, 0.1643, 0.7709], ["H", "2i", 0.4442, 1.0204, 0.2967], ["H", "2i", 0.5212, 0.74, 0.9544], ["N", "2i", 0.4191, 0.291, 0.347], ["N", "2i", 0.4367, 0.8371, 0.4634], ["S", "2i", 0.107, 0.2762, 0.618]], "relaxed_in": "r²SCAN+rVV10", "before_relaxation": {"source": "a measured one from the Crystallography Open Database", "space_group": "P-1", "cell": {"a": 6.43, "b": 9.321, "c": 9.463, "alpha": 83.12, "beta": 73.69, "gamma": 75.84}, "sites": [["C", "2i", 0.0117, 0.2032, 0.1132], ["C", "2i", 0.038, 0.5713, 0.4953], ["C", "2i", 0.2362, 0.7296, 0.859], ["C", "2i", 0.271, 0.5618, 0.8878], ["C", "2i", 0.2743, 0.8373, 0.5904], ["C", "2i", 0.3347, 0.7907, 0.9627], ["C", "2i", 0.3549, 0.7628, 0.702], ["C", "2i", 0.3681, 0.2473, 0.4891], ["C", "2i", 0.4413, 0.8916, 0.3195], ["H", "2i", 0.0103, 0.6033, 0.5941], ["H", "2i", 0.0351, 0.0975, 0.1306], ["H", "2i", 0.0708, 0.243, 0.1786], ["H", "2i", 0.0857, 0.2265, 0.0129], ["H", "2i", 0.1273, 0.8846, 0.5959], ["H", "2i", 0.1969, 0.5537, 0.4506], ["H", "2i", 0.1983, 0.5394, 0.9886], ["H", "2i", 0.2094, 0.5222, 0.8237], ["H", "2i", 0.2735, 0.758, 0.0626], ["H", "2i", 0.2992, 0.8971, 0.9537], ["H", "2i", 0.3015, 0.888, 0.3039], ["H", "2i", 0.4271, 0.5184, 0.8693], ["H", "2i", 0.4398, 0.1652, 0.7522], ["H", "2i", 0.456, 0.9926, 0.3096], ["H", "2i", 0.4932, 0.7554, 0.9368], ["N", "2i", 0.4182, 0.2902, 0.348], ["N", "2i", 0.4509, 0.8299, 0.467], ["S", "2i", 0.1031, 0.2829, 0.6118]]}}, "measured": ["Measured at an unlisted temperature: a = 6.430 Å, b = 9.321 Å, c = 9.463 Å, α = 83.12°, β = 73.69° and γ = 75.84° (Organometallics, 2005; COD 4061628). The relaxed volume is 7.9% smaller. In the measured cell, the relaxed fractional coordinates put every atom but H within 0.18 Å of its measured place, and every H within 0.33 Å. A measured place of H is often rough, above all where it was found with X-rays, which hardly see H and put it too near the atom that it is bonded to."], "notes_on_the_results": {"notes": ["DFT reaches this structure both by itself and after a learned potential has taken the relaxation's first steps. No distortion of lower symmetry was looked for, except any that an order of spins or orbitals brings, so the crystal may be unstable against one.", "Its volume ends 8% smaller than in the measured structure from which it began. The calculation leaves out thermal and zero-point expansion.", "The strongest bonds, judged by their lengths, form separate C₁₈H₃₀N₄S₂ groups, and the shortest contact between those is H–H at 2.36 Å. Between atoms other than H it is C–C at 3.37 Å.", "No moments survive from a start with parallel spins.", "The band gap is indirect, from the zone-boundary point k = (0, 0.5, 0.5) to the zone-boundary point k = (0.5, 0, 0). The least direct gap lies at the zone-boundary point k = (0.5, 0, 0). Here k is in the reciprocal axes of the conventional cell."]}, "run_times": {"relaxation_and_ground_state": ["The learned potential PET-MAD, first guess at the structure, which DFT may not use (54 atoms): 40 s on 4 vCPUs (AMD EPYC).", "r²SCAN+rVV10 single point, 2 runs (54 atoms, 18 k-points, spin-polarised): 9 to 10 s each on 16 vCPUs (AMD EPYC).", "r²SCAN+rVV10 relaxation, 3 runs (54 atoms): from 16 s (12 k-points, 12 steps) to 20 s (18 k-points, 13 steps) on 16 vCPUs (AMD EPYC), summing to 55 s.", "r²SCAN+rVV10 single point with band energies, 2 runs (54 atoms, 24 k-points): 11 s (bands at 31 k-points) and 20 s (bands at 114 k-points) on 16 vCPUs (AMD EPYC).", "Together these used 31 vCPU-minutes."]}}